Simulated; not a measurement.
{"formula": "CsAuBr2", "space_group": "R-3m", "property": "Bader charges", "method": {"name": "r²SCAN+rVV10, with Bader's analysis of the density", "program": "our DFT code", "known_error": "In our tests on over 100 crystals, our DFT code's and VASP's mean charges of an element differed by 0.01 e in the median, and by about 0.3 e at most, in perchlorates, where our DFT code's match a calculation with all the electrons."}, "notes": ["A Bader charge is not an oxidation state: in a salt it's usually smaller, and in an alloy it also counts how the atoms share the space.", "Our own script averages the atoms' charges, and gives any maximum of the density on a bond between two like atoms of a non-metal or metalloid to those atoms.", "The values leave out spin–orbit coupling.", "The remaining notes are on the crystal's structure and ground state.", "In our tests on compounds of Rh, Ir, Pd, Pt or Au with oxygen or a halogen, the gap in r²SCAN+rVV10 was typically 30 to 50% narrower than HSE06's, which may itself be too wide.", "With spin–orbit coupling a gap in r²SCAN+rVV10 is usually too narrow, so it needn't be nearer the real one than the gap without."], "values": {"mean_charges_e": {"Cs": 0.87, "Au": 0.13, "Br": -0.5}, "mean_basin_volumes_Å3": {"Cs": 39.5, "Au": 37.1, "Br": 40.5}}, "structure": {"cell": {"a": 5.903, "c": 21.562}, "sites": [["Cs", "3a", 0, 0, 0], ["Au", "3b", 0, 0, 0.5], ["Br", "6c", 0, 0, 0.3891]], "relaxed_in": "r²SCAN+rVV10", "starting_structure": "a calculated one from the Alexandria database"}, "ground_state": {"method": "r²SCAN+rVV10", "program": "our DFT code", "energy_above_hull_meV_per_atom": 195, "magnetic_order": "none"}, "notes_on_the_results": {"notes": ["The basins leave out 27% of the cell, where the density is under 0.001 electrons per bohr³."]}, "run_times": {"this_property": ["Our DFT code, r²SCAN+rVV10 single point with Bader charges (4 atoms, 196 k-points): 19 s on 4 vCPUs (Intel Xeon)."]}}